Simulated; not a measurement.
{"formula": "AgAu2", "space_group": "Pnma", "property": "relaxed structure and formation energy", "method": {"name": "r²SCAN", "program": "dft", "known_error": "On alloys and other crystals with few anions or none in our tests, it missed measured formation enthalpies by 0.05 eV per atom and volumes by 1.5% on average."}, "notes": ["A learned potential took the relaxation's first steps, and DFT finished it. No distortion of lower symmetry was looked for, except any that an order of spins or orbitals brings, so the crystal may be unstable against one.", "The values with spin–orbit coupling rest on a further run, with no atom moved. All the others leave it out.", "The hull is built from a list of measured and predicted phases of these elements, in the same method. Most of those were relaxed by a learned potential and then loosely by DFT, which in a few left the potential's cell as it was.", "In our tests the cohesive energies of 22 transition metals missed by 0.4 eV per atom on average, and a compound carries its elements' errors in proportion.", "The states at the Fermi level are averaged over about 0.1 eV.", "A label such as Au1 counts that element's sites, in the structure's order.", "The formation energy is relative to fcc Ag and fcc Au."], "structure": {"cell": {"a": 5.792, "b": 4.123, "c": 8.762}, "sites": [["Ag", "4c", 0.1249, 0.25, 0.0824], ["Au", "4c", 0.1248, 0.25, 0.4163], ["Au", "4c", 0.1267, 0.25, 0.7513]], "relaxed_in": "r²SCAN", "before_relaxation": {"source": "a calculated one from the Alexandria database", "space_group": "Pnma", "cell": {"a": 6.011, "b": 4.085, "c": 8.779}, "sites": [["Ag", "4c", 0.1247, 0.25, 0.0829], ["Au", "4c", 0.1247, 0.25, 0.4162], ["Au", "4c", 0.1266, 0.25, 0.7511]]}}, "values": {"formation_energy_eV_per_atom": -0.064, "energy_above_hull_meV_per_atom": 1, "cohesive_energy_eV_per_atom": 3.3, "band_gap_eV": 0.0, "states_at_fermi_level_per_eV_per_atom": 0.25, "unenhanced_sommerfeld_coefficient_mJ_per_K2_per_mol_of_atoms": 0.6, "density_g_per_cm3": 15.93, "volume_Å3_per_atom": 17.44, "magnetic_order": "none", "formation_energy_with_spin_orbit_eV_per_atom": -0.062, "band_gap_with_spin_orbit_eV": 0.0, "states_at_fermi_level_with_spin_orbit_per_eV_per_atom": 0.27, "dimensions_of_bonding": 3, "is_polar": false, "nearest_neighbours_Å": {"Ag–Au": 2.9, "Au–Au": 2.9}, "neighbours": {"Ag": "10 Au at 2.90 to 2.93 Å and 2 Ag at 2.90 Å [cuboctahedron]", "Au1": "5 Ag (2 at 2.90, 2 at 2.91 and 1 at 2.93 Å) and 7 Au at 2.90 to 2.94 Å [cuboctahedron]", "Au2": "7 Au (4 at 2.90, 2 at 2.92 and 1 at 2.94 Å) and 5 Ag (1 at 2.90, 2 at 2.91 and 2 at 2.92 Å) [cuboctahedron]"}, "lowest_mixture_of_other_formulas": [{"formula": "Ag2Au3", "space_group": "P4/m", "share_of_atoms": 0.556, "formation_energy_eV_per_atom": -0.071, "structure_is_from": "OQMD"}, {"formula": "AgAu3", "space_group": "Pm-3m", "share_of_atoms": 0.444, "formation_energy_eV_per_atom": -0.06, "structure_is_from": "the Materials Project"}], "energy_above_that_mixture_meV_per_atom": 1}, "notes_on_the_results": {"notes": ["Another structure of this formula, one from Alexandria in space group Immm, lies 2 meV per atom above the crystal, which counts as a tie, and has nearly the same volume.", "No lower state came from starting with parallel spins.", "Its electrons could fill whole bands, but these overlap the next by at least 1.50 eV."]}, "run_times": {"relaxation_and_ground_state": ["The learned potential PET-MAD, first guess at the structure, which DFT may not use (12 atoms): 11 s on 4 vCPUs (AMD EPYC).", "r²SCAN single point, 5 runs (12 atoms): from 11 s (168 k-points, light settings) to 60 s (168 k-points, spin-polarised, light settings) on 4 vCPUs (AMD EPYC), summing to 2.5 min.", "r²SCAN relaxation (12 atoms, 180 k-points, 5 steps): 60 s on 16 vCPUs (AMD EPYC).", "r²SCAN single point with band energies (12 atoms, 210 k-points, bands at 209 k-points): 22 s on 16 vCPUs (AMD EPYC).", "r²SCAN single point with density of states (12 atoms, 108 k-points, 864-point k-mesh for the density of states): 11 s on 16 vCPUs (AMD EPYC).", "r²SCAN+SOC single point with density of states (12 atoms, 108 k-points, 864-point k-mesh for the density of states): 2.2 min on 16 vCPUs (AMD EPYC).", "Together these used 71 vCPU-minutes."]}}